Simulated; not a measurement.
{"formula": "Ba5SeS4", "space_group": "Immm", "property": "dielectric response", "method": {"name": "r²SCAN perturbation theory for the field, and r²SCAN+rVV10 finite displacements for the vibrations, at 0 K", "program": "dft", "known_error": "In our tests against measurements, in r²SCAN, electronic permittivities of main-group and closed-shell compounds were typically 4% too high (65 crystals), and static ones under 20 were 4% off (85, mostly measured at room temperature)."}, "notes": ["The indices and the reflectance, at normal incidence, hold well below the gap and above the vibrations, and the polarisability is by Clausius and Mossotti's relation.", "Tensors have x along a and y in the plane of a and b, and a Born tensor is that of the atom at its site's listed position, with a row for each direction of the field. An element's sites are numbered in the structure's order.", "The listed frequencies are harmonic, at Γ and transverse, with each degenerate set given once. Stability away from Γ wasn't calculated.", "The remaining notes are on the crystal's structure and ground state.", "The gap in r²SCAN+rVV10 is typically 20 to 30% too narrow, by our tests."], "structure": {"cell": {"a": 4.548, "b": 6.44, "c": 22.755}, "sites": [["Ba", "2a", 0, 0, 0], ["Ba", "4i", 0, 0, 0.1993], ["Ba", "4i", 0, 0, 0.3964], ["Se", "2d", 0.5, 0, 0.5], ["S", "4j", 0.5, 0, 0.1005], ["S", "4j", 0.5, 0, 0.2984]], "relaxed_in": "r²SCAN+rVV10", "starting_structure": "a calculated one from the Alexandria database"}, "values": {"static_permittivity": 12.6, "electronic_permittivity": 4.49, "ionic_permittivity": 8.13, "refractive_index": 2.12, "principal_refractive_indices": [2.119, 2.119, 2.119], "birefringence": 0.0, "reflectance_below_the_gap": 0.129, "electronic_polarisability_Å3_per_formula_unit": 42.8, "static_permittivity_tensor": [[12.6, 0, 0], [0, 12.8, 0], [0, 0, 12.5]], "electronic_permittivity_tensor": [[4.49, 0, 0], [0, 4.49, 0], [0, 0, 4.49]], "born_charges_e": [{"site": "Ba1", "mean": 2.54, "tensor": [[2.52, 0, 0], [0, 2.62, 0], [0, 0, 2.48]]}, {"site": "Ba2", "mean": 2.58, "tensor": [[2.58, 0, 0], [0, 2.54, 0], [0, 0, 2.6]]}, {"site": "Ba3", "mean": 2.55, "tensor": [[2.55, 0, 0], [0, 2.53, 0], [0, 0, 2.56]]}, {"site": "Se", "mean": -2.48, "tensor": [[-2.45, 0, 0], [0, -2.52, 0], [0, 0, -2.45]]}, {"site": "S1", "mean": -2.57, "tensor": [[-2.58, 0, 0], [0, -2.59, 0], [0, 0, -2.56]]}, {"site": "S2", "mean": -2.58, "tensor": [[-2.6, 0, 0], [0, -2.54, 0], [0, 0, -2.62]]}], "infrared_active_frequencies_cm-1": [56, 64, 69, 84, 92, 101, 114, 131, 140, 148, 153, 162, 165, 166, 215], "permittivity_that_each_adds": [0.03, 0.06, 0.02, 0.11, 0.11, 0.01, 0.54, 1.36, 1.34, 1.21, 1.84, 1.13, 0.08, 0.23, 0.06], "other_optical_frequencies_cm-1": [57, 70, 74, 88, 98, 105, 157, 162, 169, 173, 182, 231], "highest_polar_longitudinal_frequency_cm-1": 251}, "ground_state": {"method": "r²SCAN+rVV10", "program": "dft", "energy_above_hull_meV_per_atom": 4, "magnetic_order": "none"}, "notes_on_the_results": {"notes": ["Of the 8.13 that the ions add to the mean permittivity, 1.84 comes from the vibration at 153 cm⁻¹ (kinetic energy 85% S and 14% Ba), 1.36 from that at 131 cm⁻¹ (49% Se, 38% Ba and 13% S) and 1.34 from that at 140 cm⁻¹ (47% Se, 39% Ba and 14% S). The lowest vibration that adds 0.1 or more is at 84 cm⁻¹ (80% Ba and 18% Se), and adds 0.11. The polar vibrations' mean frequency, weighted by what each adds and taken over inverse squares, is 140 cm⁻¹. That leaves out those under 69 cm⁻¹, which together add only 0.09.", "The lowest optical vibration's kinetic energy is 75% Ba and 18% Se, and the highest one's 91% S.", "The structure's symmetry forbids piezoelectricity."]}, "run_times": {"this_property": ["r²SCAN+rVV10 finite-difference Γ-point phonons with their ground state (10 atoms, 48 k-points): 40 s on 16 vCPUs (AMD EPYC).", "r²SCAN DFPT permittivity and Born charges with their ground state (10 atoms, 48 k-points, further k-points of its own for the field's response): 20 s on 16 vCPUs (AMD EPYC).", "Together these used 16 vCPU-minutes."]}}